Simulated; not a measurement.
{"formula": "W2MoSe4S2", "space_group": "P3m1", "property": "lattice thermal conductivity", "of": {"temperature_K": 300}, "method": {"name": "harmonic phonons by finite displacements in r²SCAN+rVV10", "program": "Our DFT code for the forces and phonopy 4.13 for the interpolation, with our own scripts for the force constants and sums", "known_error": "In our tests of r²SCAN, 11 of 136 crystals with a measured structure had an imaginary mode, and in 7 crystals whose lowest mode was at 20i to 73i cm⁻¹, VASP's lay within 9 cm⁻¹ of it."}, "notes": ["The values leave out spin–orbit coupling.", "The remaining notes are on the crystal's structure and ground state.", "With spin–orbit coupling a gap in r²SCAN+rVV10 is usually too narrow, so it needn't be nearer the real one than the gap without."], "caution": "Some of these results are doubtful; see the notes after them.", "values": {"conductivity_W_per_m_K": null}, "structure": {"cell": {"a": 3.254, "c": 19.983}, "sites": [["W", "1a", 0, 0, 0], ["W", "1a", 0, 0, 0.3498], ["Mo", "1b", "1/3", "2/3", 0.6695], ["Se", "1a", 0, 0, 0.5856], ["Se", "1a", 0, 0, 0.7533], ["Se", "1b", "1/3", "2/3", 0.0842], ["Se", "1b", "1/3", "2/3", 0.9158], ["S", "1b", "1/3", "2/3", 0.273], ["S", "1b", "1/3", "2/3", 0.4266]], "relaxed_in": "r²SCAN+rVV10", "starting_structure": "a calculated one from the Alexandria database"}, "ground_state": {"method": "r²SCAN+rVV10", "program": "our DFT code", "energy_above_hull_meV_per_atom": 21, "magnetic_order": "none"}, "notes_on_the_results": {"notes": ["No conductivity was calculated, since the Boltzmann equation needs every phonon to be real.", "There are imaginary modes at 1 of the 4 wavevectors that were calculated. The lowest calculated mode is 9i cm⁻¹ at A. It has 50% of its kinetic energy on W and 32% on Se, and moves the atoms mostly perpendicular to c. So the crystal would probably distort at 0 K, unless zero-point motion prevents it. Heat can make such a structure stable, which harmonic phonons can't show.", "The remaining notes are on the crystal's structure and ground state.", "At its size, the gap in r²SCAN+rVV10 is typically 20 to 40% too narrow, by our tests, and can be under half the real one."]}, "run_times": {"this_property": ["Our DFT code, r²SCAN+rVV10 single point, 64 runs: from 20 s (9 atoms, 648 k-points) to 3.0 min (18 atoms, 324 k-points) on 16 vCPUs, summing to 1.9 h.", "Our DFT code, r²SCAN DFPT permittivity and Born charges with their ground state (9 atoms, 144 k-points, further k-points of its own for the field's response): 29 s on 16 vCPUs (Intel Xeon).", "phonopy, phonon spectrum and thermal properties from given force constants (9 atoms): 2 s on 4 vCPUs (AMD EPYC).", "phonopy, phonon density of states from given force constants (9 atoms): 2 s on 4 vCPUs (AMD EPYC).", "Together these used 30 vCPU-hours."]}}